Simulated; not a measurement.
{"material": "amorphous SiO₂/largely crystalline HfO₂ with an oxide layer of 75% Ge and 25% Sc", "family": "dipole layers between amorphous silica and largely crystalline hafnia", "design": {"dopant": "Ge", "codopant": "Sc", "share": 25}, "added_cations_1e14_per_cm2": {"Ge": 5.44, "Sc": 1.81}, "method": "Learned potentials made this structure. NEP89 quenched the two films, and PET-MAD relaxed them, and then, with every mass set to 25 u, melted the middle of the stack at 5000 K, held it at 3200 K for 4.5 ps, cooled it to 1400 K in 9 ps and then to 100 K, and relaxed it. r²SCAN at 500 eV (PAW, Γ point, dipole correction) then relaxed it for up to 12 steps, towards 0.12 eV/Å. Atoms tagged 0 stayed where the potentials put them, and those tagged 2 moved as one body. The undoped stacks' and crystalline oxides' values were calculated beforehand in the DFT code, with the same PAW files. A threshold shift is the vacuum step of a blank, which is the same stack with a layer of HfO₂, less this stack's.", "check_against_measurements": "This method missed its check: for six elements, differences between mean shifts were 0.32 V off, where 0.25 was allowed and predicting no change gives 0.44. That supports a large change's direction, and not its size. The other quantities are unchecked. No measured shift was compared for Ge. Measured with Sc alone, in other stacks: −0.05 V for a whole film of its oxide, with fixed charge taken out (Adachi et al., ECS Transactions 11(4), 157, 2007).", "limits": "There is no silicon channel, gate metal or fixed charge, and the layer was put at the interface by hand. The potentials have no explicit long-range electrostatics. PET-MAD's energies favour large dipoles more than r²SCAN's do, so it probably exaggerates differences between layers. The slab's free faces can set its gap. The melt's height is fixed by an assumed volume for each oxide, which the added thickness mostly repeats.", "note": "This is one small glass. Its step scatters from glass to glass by 0.6 to 1.2 V, depending on the layer, so only the mean of many is a prediction. A state's shares are as the DFT code divides it among the atoms, and another division would give other shares.", "zero_of_the_shifts": "The blank only adds HfO₂ to HfO₂, which should shift nothing, yet its vacuum step lies 0.26 ± 0.05 V from that of the stack with no layer, for an unknown cause. So the zero of these shifts is unsure by about that much, and those from the blank were mostly more negative than the measured ones. This layer's mean shift is negative from the blank and positive from the stack with no layer, so the calculation doesn't show which way it moves a threshold.", "threshold_shift_of_all_cells_V": {"mean": -0.176, "standard_error": 0.079, "cells": 125, "mean_from_the_stack_with_no_layer": 0.093}, "r2SCAN": {"vacuum_step_hafnia_less_silica_eV": -1.632, "slab_gap_eV": 3.756, "highest_filled_state_shares": {"O": 0.95, "Si": 0.0, "Hf": 0.05, "Ge": 0.0, "Sc": 0.0}, "lowest_empty_state_shares": {"O": 0.56, "Si": 0.01, "Hf": 0.15, "Ge": 0.27, "Sc": 0.02}, "threshold_shift_V": 0.073, "largest_force_left_eV_per_angstrom": 0.107, "dopants": {"Ge": {"effective_coordination_number": 4.07, "oxygen_bond_angstrom": 1.764, "share_of_its_oxygens_on_Si": 0.11, "share_of_its_oxygens_on_Hf": 0.58}, "Sc": {"effective_coordination_number": 3.68, "oxygen_bond_angstrom": 2.027, "share_of_its_oxygens_on_Si": 0.5, "share_of_its_oxygens_on_Hf": 0.5}}, "Si_O_Si_bridges": 44, "oxygens_on_one_Si": 8, "O_O_bonds": 0}, "structure_from_the_learned_potentials": {"cell_angstrom": [10.5, 10.5, 29.0], "elements": "O O Si O O O O Si Si O O Si O O O Si O O Si Si Si O O Si O O O Si O O Si Si O O O O O Si Si O O O Si Si O O Si O O Si O O O O O O O O O Si O Si Si O O O O Si Si O O Si O Hf O Hf O Hf Hf O O Hf Hf O O O O Hf O O O O O O O Hf O Hf O Hf O Hf O O Hf O O Hf O O O Hf O Hf O O O O O Hf O O O Hf O O O O Hf Hf O Hf Hf Hf O O O Hf O O O O O Hf O Ge O O Ge O O O O Ge O Ge Ge O Ge O O Sc O Sc O O O", "tags": "01110100010100111001001000001100110001001010111011101010000110101111011111221112112122221122211211111212211122222222111112111212122112122221122211111111111111111111111", "positions_angstrom": [[2.293, 9.936, 7.185], [7.047, 0.646, 10.623], [5.11, 7.392, 12.126], [2.587, 5.521, 10.548], [10.026, 10.475, 7.391], [8.949, 1.718, 12.105], [7.614, 9.796, 6.082], [3.198, 8.731, 6.591], [0.568, 2.601, 8.658], [3.649, 3.592, 16.6], [9.346, 1.275, 5.294], [3.902, 10.332, 11.638], [1.461, 1.271, 8.666], [9.196, 4.045, 5.425], [3.77, 6.572, 12.541], [6.932, 6.686, 9.616], [6.744, 1.126, 13.365], [6.15, 9.936, 8.237], [1.002, 10.329, 8.085], [9.342, 5.716, 10.811], [3.392, 6.002, 7.467], [3.493, 7.612, 7.744], [9.008, 6.903, 11.906], [0.441, 7.893, 5.791], [5.853, 1.203, 6.276], [0.282, 7.858, 7.432], [1.754, 5.787, 7.534], [6.083, 5.442, 6.733], [7.875, 8.075, 9.951], [4.682, 8.955, 12.004], [0.398, 6.431, 8.243], [9.341, 2.633, 6.214], [7.96, 5.488, 9.986], [3.629, 3.179, 10.786], [2.081, 8.043, 5.519], [0.166, 2.857, 7.116], [4.703, 9.292, 6.109], [2.985, 4.206, 9.724], [6.062, 10.117, 6.621], [10.09, 9.16, 5.21], [5.734, 6.848, 10.73], [6.029, 2.026, 8.736], [2.372, 6.533, 11.732], [9.2, 10.286, 5.985], [0.955, 9.342, 9.321], [1.546, 3.747, 9.167], [1.235, 9.24, 10.872], [9.614, 5.577, 7.647], [6.495, 7.255, 16.205], [5.438, 7.342, 14.937], [9.927, 2.417, 9.799], [6.267, 6.156, 8.176], [1.085, 6.246, 12.652], [4.55, 5.86, 6.266], [1.118, 2.096, 15.53], [10.116, 6.56, 5.279], [7.469, 5.895, 5.96], [5.995, 3.833, 6.737], [8.076, 2.392, 7.194], [5.937, 0.567, 9.449], [0.045, 6.347, 9.831], [9.087, 5.544, 6.07], [10.08, 2.72, 11.408], [3.85, 4.76, 8.437], [9.77, 9.665, 15.529], [7.963, 9.515, 12.298], [1.043, 2.548, 12.083], [8.75, 8.426, 11.358], [6.465, 2.39, 7.219], [9.671, 4.313, 11.507], [2.144, 7.948, 11.066], [7.698, 0.64, 12.106], [7.738, 3.643, 17.983], [8.174, 0.464, 19.633], [4.678, 0.494, 21.781], [8.17, 1.756, 23.36], [2.214, 4.598, 14.429], [2.692, 8.831, 17.882], [1.239, 5.905, 19.785], [6.416, 2.907, 23.789], [6.038, 4.26, 20.115], [6.452, 8.461, 17.871], [9.916, 4.342, 22.257], [9.682, 1.797, 20.072], [4.677, 5.744, 21.775], [9.923, 0.465, 23.734], [1.166, 0.499, 21.776], [4.672, 7.003, 23.357], [9.062, 1.118, 17.729], [6.059, 7.136, 13.433], [9.925, 8.157, 23.787], [8.173, 8.472, 21.974], [4.674, 8.471, 21.968], [6.436, 9.767, 20.14], [8.371, 6.878, 18.009], [4.67, 1.756, 23.36], [6.013, 2.158, 15.984], [4.769, 5.595, 19.62], [10.078, 4.238, 14.112], [5.697, 2.939, 17.835], [4.523, 0.311, 10.212], [1.167, 1.757, 23.358], [5.766, 7.239, 19.156], [1.166, 3.223, 21.967], [1.169, 7.007, 23.354], [2.856, 10.031, 20.058], [4.672, 3.558, 13.9], [9.686, 3.185, 18.567], [6.426, 0.466, 23.731], [4.669, 3.218, 21.965], [2.919, 5.714, 23.719], [9.922, 9.594, 22.26], [8.165, 5.749, 21.776], [2.918, 4.337, 22.254], [8.167, 3.222, 21.969], [1.161, 5.747, 21.774], [1.164, 2.423, 18.536], [2.922, 4.735, 20.115], [4.651, 9.486, 18.028], [2.495, 1.878, 16.962], [3.685, 0.754, 15.844], [2.92, 8.154, 23.785], [7.351, 4.682, 15.214], [4.762, 0.349, 19.652], [8.784, 1.93, 15.155], [6.42, 5.714, 23.733], [2.654, 7.091, 18.864], [6.42, 8.156, 23.79], [5.271, 0.306, 14.86], [6.425, 9.589, 22.262], [8.178, 0.499, 21.778], [0.97, 0.719, 19.679], [7.44, 5.395, 17.018], [6.418, 4.341, 22.259], [10.085, 4.087, 16.802], [9.917, 2.908, 23.787], [2.92, 0.465, 23.727], [8.171, 7.004, 23.361], [2.919, 2.906, 23.785], [6.5, 1.505, 19.074], [1.699, 0.076, 17.871], [1.172, 8.474, 21.963], [9.916, 5.715, 23.729], [2.923, 9.59, 22.26], [2.262, 10.36, 11.47], [10.183, 3.046, 15.395], [7.013, 10.192, 16.09], [10.015, 9.779, 19.997], [9.478, 8.052, 18.829], [4.086, 0.848, 12.918], [0.031, 6.826, 15.178], [4.902, 8.866, 14.975], [0.347, 8.179, 17.705], [0.733, 5.548, 14.188], [10.256, 7.202, 20.083], [8.628, 0.402, 16.167], [3.844, 4.532, 15.119], [4.038, 1.883, 18.546], [0.406, 8.379, 15.931], [8.231, 9.28, 18.399], [5.552, 4.985, 17.677], [6.778, 3.039, 14.407], [10.232, 9.136, 11.446], [2.987, 2.638, 12.528], [2.139, 8.553, 15.974], [4.334, 6.2, 15.31], [10.253, 4.536, 19.866]]}, "structure_after_r2SCAN": {"cell_angstrom": [10.5, 10.5, 29.0], "elements": "O O Si O O O O Si Si O O Si O O O Si O O Si Si Si O O Si O O O Si O O Si Si O O O O O Si Si O O O Si Si O O Si O O Si O O O O O O O O O Si O Si Si O O O O Si Si O O Si O Hf O Hf O Hf Hf O O Hf Hf O O O O Hf O O O O O O O Hf O Hf O Hf O Hf O O Hf O O Hf O O O Hf O Hf O O O O O Hf O O O Hf O O O O Hf Hf O Hf Hf Hf O O O Hf O O O O O Hf O Ge O O Ge O O O O Ge O Ge Ge O Ge O O Sc O Sc O O O", "tags": "01110100010100111001001000001100110001001010111011101010000110101111011111221112112122221122211211111212211122222222111112111212122112122221122211111111111111111111111", "positions_angstrom": [[2.293, 9.936, 7.185], [7.098, 0.571, 10.54], [5.095, 7.315, 12.078], [2.605, 5.52, 10.49], [10.026, 10.475, 7.391], [8.941, 1.671, 12.037], [7.614, 9.796, 6.082], [3.198, 8.731, 6.591], [0.568, 2.601, 8.658], [3.395, 3.425, 16.416], [9.346, 1.275, 5.294], [3.92, 10.271, 11.614], [1.461, 1.271, 8.666], [9.196, 4.045, 5.425], [3.738, 6.541, 12.516], [6.932, 6.651, 9.605], [6.735, 1.011, 13.235], [6.15, 9.936, 8.237], [1.002, 10.329, 8.085], [9.335, 5.686, 10.78], [3.392, 6.002, 7.467], [3.493, 7.612, 7.744], [8.995, 6.852, 11.894], [0.441, 7.893, 5.791], [5.853, 1.203, 6.276], [0.282, 7.858, 7.432], [1.754, 5.787, 7.534], [6.083, 5.442, 6.733], [7.881, 8.026, 9.928], [4.727, 8.901, 11.985], [0.398, 6.431, 8.243], [9.341, 2.633, 6.214], [7.944, 5.443, 9.978], [3.614, 3.156, 10.787], [2.081, 8.043, 5.519], [0.166, 2.857, 7.116], [4.703, 9.292, 6.109], [2.988, 4.178, 9.715], [6.062, 10.117, 6.621], [10.09, 9.16, 5.21], [5.703, 6.798, 10.674], [6.029, 2.026, 8.736], [2.354, 6.487, 11.693], [9.2, 10.286, 5.985], [0.966, 9.338, 9.313], [1.538, 3.746, 9.169], [1.236, 9.21, 10.86], [9.614, 5.577, 7.647], [6.507, 6.937, 16.072], [5.435, 7.112, 14.836], [9.884, 2.398, 9.737], [6.267, 6.156, 8.176], [1.045, 6.153, 12.567], [4.55, 5.86, 6.266], [1.328, 1.691, 15.122], [10.116, 6.56, 5.279], [7.469, 5.895, 5.96], [5.995, 3.833, 6.737], [8.076, 2.392, 7.194], [5.936, 0.559, 9.429], [0.033, 6.35, 9.823], [9.087, 5.544, 6.07], [10.057, 2.678, 11.342], [3.85, 4.76, 8.437], [9.867, 9.304, 15.225], [7.975, 9.452, 12.264], [1.026, 2.45, 11.96], [8.76, 8.366, 11.328], [6.465, 2.39, 7.219], [9.696, 4.28, 11.443], [2.12, 7.908, 11.052], [7.73, 0.564, 12.021], [7.903, 3.315, 17.696], [8.319, 0.014, 19.3], [4.786, -0.028, 21.42], [8.278, 1.233, 22.999], [2.27, 4.335, 14.063], [2.809, 8.366, 17.446], [1.34, 5.4, 19.409], [6.524, 2.384, 23.428], [6.012, 3.702, 19.675], [6.576, 8.015, 17.84], [10.024, 3.819, 21.897], [9.817, 1.303, 19.77], [4.785, 5.221, 21.415], [10.031, -0.057, 23.373], [1.275, -0.023, 21.416], [4.78, 6.481, 22.996], [9.204, 0.719, 17.441], [6.069, 6.938, 13.336], [10.034, 7.634, 23.426], [8.281, 7.949, 21.613], [4.783, 7.948, 21.608], [6.544, 9.246, 19.746], [8.455, 6.493, 17.809], [4.779, 1.234, 22.999], [6.066, 1.914, 15.83], [4.767, 5.153, 19.233], [10.115, 3.87, 13.905], [5.909, 2.57, 17.782], [4.535, 0.279, 10.197], [1.276, 1.234, 22.998], [5.914, 6.719, 19.054], [1.275, 2.701, 21.606], [1.277, 6.484, 22.993], [2.969, 9.551, 19.733], [4.713, 3.43, 13.821], [9.807, 2.723, 18.259], [6.535, -0.057, 23.371], [4.778, 2.695, 21.604], [3.028, 5.192, 23.358], [10.031, 9.071, 21.9], [8.274, 5.227, 21.416], [3.027, 3.814, 21.894], [8.276, 2.7, 21.608], [1.27, 5.224, 21.413], [1.305, 1.957, 18.311], [2.99, 4.226, 19.781], [4.752, 8.994, 17.753], [2.584, 1.572, 16.705], [3.815, 0.429, 15.723], [3.028, 7.631, 23.424], [7.509, 4.447, 14.961], [4.835, -0.113, 19.303], [8.94, 1.554, 14.907], [6.529, 5.192, 23.372], [2.817, 6.585, 18.47], [6.528, 7.633, 23.43], [5.383, 0.052, 14.709], [6.534, 9.067, 21.902], [8.286, -0.024, 21.418], [1.107, 0.228, 19.341], [7.479, 5.08, 16.763], [6.527, 3.818, 21.899], [10.398, 3.582, 16.56], [10.026, 2.385, 23.426], [3.028, -0.058, 23.366], [8.28, 6.481, 23.0], [3.027, 2.383, 23.424], [6.652, 1.045, 18.873], [1.843, -0.376, 17.545], [1.28, 7.951, 21.602], [10.025, 5.193, 23.368], [3.031, 9.067, 21.899], [2.28, 10.306, 11.462], [10.362, 2.61, 15.096], [7.119, 9.918, 15.794], [10.136, 9.262, 19.667], [9.639, 7.661, 18.546], [4.108, 0.773, 12.886], [0.006, 6.389, 15.07], [4.907, 8.622, 14.883], [0.487, 7.788, 17.401], [0.713, 5.215, 13.972], [10.4, 6.706, 19.746], [8.74, 0.042, 15.86], [3.796, 4.352, 15.0], [4.183, 1.475, 18.28], [0.451, 7.999, 15.629], [8.395, 8.885, 18.031], [5.592, 4.587, 17.336], [6.689, 2.876, 14.231], [10.23, 9.088, 11.419], [2.934, 2.546, 12.508], [2.184, 8.146, 15.561], [4.276, 6.014, 15.224], [10.348, 4.041, 19.594]]}, "run_times": ["melt and quench of 2 cells with the learned potential PET-MAD, 64 runs (167 atoms): 2,068 to 11,118 s each on 4 vCPUs (AMD EPYC, Intel Xeon).", "r²SCAN relaxation, 128 runs (167 atoms): 99 to 1,210 s each on 16 vCPUs (AMD EPYC, Intel Xeon).", "HSE06 single point, 4 runs (167 atoms): 429 to 736 s each on 16 vCPUs (AMD EPYC)."]}